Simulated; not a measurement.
{"formula": "RbBaUS4", "space_group": "I4mm", "property": "altermagnetism and spin splitting", "method": {"name": "r²SCAN+rVV10", "program": "dft", "known_error": "Its classing of a given order agreed with a second analysis for all 137 antiferromagnets in our tests, so it is as sure as the calculated order and structure."}, "notes": ["These values belong to the calculated collinear order, which may well not be the real one, and another order would have others.", "In the calculated order, spins are opposed in all of the U–U pairs at 5.18 Å and in none at 7.33 Å. The real crystal's pattern can be another.", "The values leave out spin–orbit coupling.", "The remaining notes are on the crystal's structure and ground state.", "A partly filled 5f shell has several states in r²SCAN, and a calculation can end in one that is up to 0.1 eV per atom above the lowest, with another gap and another ranking of the magnetic orders.", "The moments on uranium are the spins alone, without the orbital moment, which opposes the spin and is usually as large or larger. The real moments on uranium, and their order, may be quite different, or they may vanish.", "r²SCAN puts the filled 5f levels of uranium too high and the empty ones too low, so the real gap may be much wider than r²SCAN's.", "With spin–orbit coupling a gap in r²SCAN+rVV10 is usually too narrow, so it needn't be nearer the real one than the gap without.", "r²SCAN+rVV10 can choose the wrong magnetic order, or give one to a crystal that really has none."], "caution": "The crystal's structure or ground state is in some doubt; see the notes after the results.", "structure": {"cell": {"a": 5.184, "c": 15.912}, "sites": [["Rb", "2a", 0, 0, 0], ["Ba", "2a", 0, 0, 0.284], ["U", "2a", 0, 0, 0.6396], ["S", "2a", 0, 0, 0.4807], ["S", "2a", 0, 0, 0.8008], ["S", "4b", 0, 0.5, 0.1491]], "relaxed_in": "r²SCAN+rVV10", "starting_structure": "a calculated one from the Alexandria database"}, "values": {"is_altermagnet": false, "largest_spin_moment_within_a_sphere_μB": 1.16}, "ground_state": {"method": "r²SCAN+rVV10", "program": "dft", "energy_above_hull_meV_per_atom": 5, "magnetic_order": "antiferromagnetic", "kind_of_order_is_decided_in_this_method": false}, "notes_on_the_results": {"notes": ["It isn't an altermagnet, since a translation takes one spin's atoms to the other's, which makes the two spins' bands the same at every k-point. None of the orders that were searched is one.", "The remaining notes are on the crystal's structure and ground state.", "Its orders lie further apart than couplings of spins could put them, mostly by their fillings of the 5f orbitals, so the order is in doubt."]}}